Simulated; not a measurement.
{"formula": "Sr3Au3In8", "space_group": "Immm", "property": "electric field gradients and quadrupole couplings", "method": {"name": "r²SCAN", "program": "dft", "known_error": "These runs use's own PAW data, which differ from the ground state's."}, "notes": ["The gradients are for atoms at rest. Vzz is the tensor's principal value of largest size. A coupling is the size of eQVzz/h, for the isotope's tabulated quadrupole moment Q (Stone, IAEA, INDC(NDS)-0833, 2021). A site's number counts its element's sites in the structure's order.", "Spin–orbit coupling is left out, which can move the gradients at and beside Au and In. In our tests it moved some heavy elements' by next to nothing, and Bi's in Bi₂Se₃ by over half."], "caution": "Some of these results are doubtful; see the notes after them.", "structure": {"cell": {"a": 4.759, "b": 11.383, "c": 13.553}, "sites": [["Sr", "2a", 0, 0, 0], ["Sr", "4i", 0, 0, 0.3344], ["Au", "2d", 0.5, 0, 0.5], ["Au", "4h", 0, 0.2435, 0.5], ["In", "8l", 0, 0.2851, 0.1191], ["In", "8l", 0, 0.3713, 0.3263]], "relaxed_in": "r²SCAN", "starting_structure": "a calculated one from the Alexandria database"}, "values": {"sites": {"Sr1": {"Vzz_1e21_V_per_m2": 1.18, "asymmetry": 0.08, "isotope": "87Sr", "quadrupole_coupling_size_MHz": 8.67, "highest_NQR_line_MHz": 1.44}, "Sr2": {"Vzz_1e21_V_per_m2": 2.6, "asymmetry": 0.52, "isotope": "87Sr", "quadrupole_coupling_size_MHz": 19.2, "highest_NQR_line_MHz": 3.12}, "Au1": {"Vzz_1e21_V_per_m2": 19.5, "asymmetry": 0.13, "Vzz_axis": "along a", "isotope": "197Au", "quadrupole_coupling_size_MHz": 258, "highest_NQR_line_MHz": 129}, "Au2": {"Vzz_1e21_V_per_m2": 14.3, "asymmetry": 0.38, "Vzz_axis": "along b", "isotope": "197Au", "quadrupole_coupling_size_MHz": 189, "highest_NQR_line_MHz": 96.8}, "In1": {"Vzz_1e21_V_per_m2": 4.68, "asymmetry": 0.64, "isotope": "115In", "quadrupole_coupling_size_MHz": 87.3, "highest_NQR_line_MHz": 14.1}, "In2": {"Vzz_1e21_V_per_m2": -5.28, "asymmetry": 0.49, "isotope": "115In", "quadrupole_coupling_size_MHz": 98.6, "highest_NQR_line_MHz": 16.1}}}, "ground_state": {"method": "r²SCAN", "program": "dft", "energy_above_hull_meV_per_atom": 60, "magnetic_order": "none"}, "notes_on_the_results": {"notes": ["By Löwdin's projections in the DFT code, Au1's d orbitals hold 9.67 electrons, and dxy + dx²−y² − (dxz + dyz)/2 − dz² is −0.05, with z along the axis of Vzz; Au2's d orbitals hold 9.64 electrons, and dxy + dx²−y² − (dxz + dyz)/2 − dz² is −0.06, with z along the axis of Vzz. These counts move charge from anions to cations, so they compare only between sites with like neighbours, and to about 0.03 electron. A positive imbalance makes Vzz more positive, but uneven p orbitals, which aren't counted, often outweigh it.", "The gradient at Au1 and Au2 is less sure than the known error says. Those of linear gold(I) were 11 to 38% too small, and those of square-planar gold(III) up to 1.9 mm/s off, most of all where the measured one is near zero.", "At Sr1, Sr2, In1 and In2, a coarser mesh of k-points may change the gradient by up to a quarter, or by 0.04 × 10²¹ V/m² where it is small.", "The remaining notes are on the crystal's structure and ground state.", "Another structure of this formula, one from Alexandria in space group C2/m, lies 7 meV per atom below the crystal."]}, "run_times": {"this_property": ["r²SCAN single point with electric field gradients (14 atoms, 640 k-points): 99 s on 4 vCPUs (Intel Xeon).", "r²SCAN single point with electric field gradients on a coarser k-mesh as a check (14 atoms, 288 k-points): 93 s on 4 vCPUs (Intel Xeon).", "r²SCAN single point (14 atoms, 288 k-points): 34 s on 16 vCPUs (Intel Xeon).", "Together these used 22 vCPU-minutes."]}}